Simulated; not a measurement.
{"material": "Y₃Ge₅ on GaN(10-10)", "family": "contacts to nitride semiconductors", "design": {"semiconductor": "GaN", "face": "(10-10)", "contact": "Y3Ge5"}, "name": "Y₃Ge₅ on GaN(10-10)", "semiconductor": "GaN", "semiconductor_face": "(10-10)", "contact": "Y3Ge5", "contact_structure": "AlB₂ type with ordered vacancies", "contact_space_group": "P-62m", "spin": "none, so any magnetic order is left out", "terminating_element": null, "segregated_element": null, "method": "Periodic cells of alternating semiconductor and contact, each with two interfaces and its own orientation of the contact, which takes the strain. The learned potential PET-MAD chose each cell's endings and arrangement. Our DFT code then relaxed all but the semiconductor's middle in r²SCAN (PAW, 480 eV). A barrier joins r²SCAN's Fermi level to the bulk's HSE06 band edges through the electrostatic potential in that middle, with spin–orbit coupling in the valence edge. It and the interface energy are means of the cell's two interfaces. The interface energy is against the bulk semiconductor and the strained contact, whose strain energy is the learned potential's, at the chemical potentials given, which are in the middle of any range that is left free, and against the pure element for any added atoms. That with no reservoir has each cell at the potentials that favour it least, of those that the two crystals allow. A relaxation has settled once its forces are under 0.12 eV/Å and the next step promises under 0.03 eV, or once they are under 0.35 eV/Å and two steps have gained under 0.03 eV.", "check_against_measurements": {"summary": "This method failed its comparison with measurements on such contacts. Against published electron barriers of 13 contacts on GaN and AlN, it was 1.16 eV off (root mean square), though studies of n-type and p-type layers differ by more than that among themselves. Within one study, the difference between two contacts was 1.00 eV off, which is worse than the 0.42 eV of predicting none. AlGaN₂, BN, most compounds and interface energies are unchecked. That comparison came before the search was made to favour stoichiometric faces, and a rerun of most of its cases was still worse than predicting none. The calculated gaps of GaN and AlN are 3.15 and 5.61 eV, against a measured 3.43 (Liu et al., MRS Proceedings) and 6.02 (Physical Review B 82, 075208, 2010). So these values are this method's, and aren't known to be a real contact's.", "properties": {}}, "notes": ["every interface is clean and at 0 K; the search lets the outer 3 to 4 Å of each crystal mix, which for a reactive metal can take up most or all of the contact, as that may be only 11 Å thick", "the search is short and can miss the lowest arrangement, and the barriers have no image lowering or band bending", "the k-mesh is shifted to leave out the zone's centre, so states at a band's very edge aren't sampled; a negative barrier means that the Fermi level lies in the band, and its size is rough", "VASP supplied the band edges' small steps from the k-mesh to the true extrema, and the spin–orbit shift", "in choosing the cells, any more or less N than a stoichiometric face has was priced at whichever end of the semiconductor's range of chemical potentials favours it least"], "electron_barrier_eV": 0.9, "hole_barrier_eV": 2.25, "hse06_band_gap_eV": 3.15, "interface_energy_J_per_m2": 0.43, "interface_energy_with_no_reservoir_J_per_m2": 0.72, "values_are": "means over the cells", "cells_without_a_result": 0, "barrier_standard_error_eV": 0.19, "barrier_standard_error_is": "from the 0.27 eV by which such a contact's cells usually scatter", "chemical_potentials_against_the_elements_eV": {"Ga": -0.65, "N": -0.65, "Y": -1.02, "Ge": -0.61}, "cells": [{"contact_face": "(11-21)", "contact_strains_percent": [6.8, -4.0], "area_angstrom2": 66.2, "formula": "Ga64Ge25N64Y18", "electron_barrier_eV": 0.87, "hole_barrier_eV": 2.29, "interface_energy_J_per_m2": 0.39, "rough_electron_barriers_at_the_semiconductors_upper_and_lower_faces_from_the_field_in_its_middle_eV": [0.92, 0.81], "k_mesh": [4, 4, 1], "largest_force_eV_per_angstrom": 0.111, "relaxation_settled": true, "thickest_mixed_layer_angstrom": 0.0, "contact_atoms": 43, "contact_atoms_over_3.6_angstrom_from_the_semiconductors": 31, "structure_from_the_learned_potential": {"lattice_angstrom": [[6.377, 5.194, 0.0], [-6.377, 5.194, 0.0], [-0.034, 2.634, 37.302]], "species": ["Ge", "Y", "Y", "Y", "Ge", "Ge", "Ge", "Ge", "Ge", "Ge", "Y", "Y", "Y", "N", "Ga", "N", "Ga", "N", "Ga", "N", "Ga", "N", "Ga", "N", "N", "Ga", "Ga", "N", "Ga", "Ga", "N", "Ga", "Ga", "N", "N", "Ga", "N", "N", "N", "N", "N", "Ga", "Ga", "Ga", "Ga", "Ga", "N", "Ga", "N", "Ga", "N", "Ga", "N", "Ga", "N", "Ga", "N", "Ga", "N", "Ga", "N", "Ga", "N", "Ga", "N", "Ga", "N", "Ga", "N", "Ga", "N", "Ga", "N", "Ga", "N", "Ga", "N", "Ga", "N", "Ga", "N", "Ga", "N", "Ga", "N", "Ga", "N", "Ga", "N", "Ga", "N", "Ga", "N", "Ga", "N", "Ga", "N", "Ga", "N", "Ga", "N", "Ga", "N", "Ga", "N", "Ga", "N", "Ga", "N", "Ga", "Ga", "Ga", "Ga", "N", "N", "N", "N", "N", "Ga", "N", "N", "N", "Ga", "Ga", "Ga", "Ga", "N", "Ga", "Ga", "Ga", "N", "N", "N", "N", "N", "Ga", "Ga", "Ga", "N", "N", "Ga", "Y", "Y", "Y", "Ge", "Ge", "Ge", "Ge", "Ge", "Y", "Y", "Y", "Ge", "Ge", "Ge", "Ge", "Ge", "Y", "Y", "Y", "Ge", "Ge", "Ge", "Ge", "Ge", "Y", "Y", "Y", "Ge", "Ge", "Ge"], "cartesian_positions_angstrom": [[-2.247, 3.356, -15.204], [2.146, 6.117, -14.79], [-0.077, 1.037, -14.663], [-2.122, 6.186, -14.651], [1.705, 9.044, -14.418], [4.454, 3.876, -14.332], [0.086, 3.92, -14.156], [-4.238, 5.548, -12.634], [4.158, 5.593, -12.595], [-0.001, 5.568, -12.334], [2.228, 3.202, -12.263], [-2.268, 3.236, -12.242], [-0.02, 8.468, -11.967], [1.533, 8.397, -10.169], [-4.736, 5.172, -10.145], [-1.533, 8.403, -10.164], [4.731, 5.178, -10.131], [1.637, 3.249, -10.106], [1.534, 5.194, -10.072], [-1.637, 3.249, -10.097], [-1.533, 5.188, -10.047], [-0.001, 0.638, -9.273], [0.003, 2.595, -9.258], [-3.159, 5.84, -9.221], [3.15, 5.84, -9.214], [-3.134, 7.799, -9.204], [3.13, 7.796, -9.199], [0.002, 5.838, -9.1], [0.002, 7.782, -9.094], [-0.001, 10.4, -7.375], [0.0, 3.209, -7.386], [-3.185, 5.185, -7.346], [3.181, 5.184, -7.345], [3.203, 3.23, -7.368], [-3.205, 3.231, -7.366], [0.002, 5.157, -7.282], [0.0, 8.446, -7.313], [-4.783, 5.832, -6.46], [4.78, 5.831, -6.46], [-1.6, 5.828, -6.427], [1.599, 5.829, -6.424], [-1.596, 2.592, -6.451], [1.596, 2.592, -6.45], [-1.599, 7.788, -6.413], [1.599, 7.789, -6.411], [1.598, 5.187, -4.58], [1.594, 3.232, -4.614], [-1.598, 5.188, -4.582], [-1.595, 3.232, -4.614], [4.784, 5.199, -4.598], [-1.596, 8.437, -4.596], [-4.784, 5.2, -4.598], [1.595, 8.437, -4.595], [0.0, 2.599, -3.682], [0.0, 0.642, -3.682], [-3.188, 2.599, -3.682], [3.188, 5.836, -3.682], [3.188, 2.599, -3.682], [-3.188, 5.836, -3.682], [0.0, 7.792, -3.682], [0.0, 5.836, -3.682], [3.188, 5.196, -1.841], [3.188, 3.239, -1.841], [0.0, 5.196, -1.841], [0.0, 3.239, -1.841], [0.0, 0.002, -1.841], [0.0, 8.433, -1.841], [-3.188, 5.196, -1.841], [-3.188, 3.239, -1.841], [1.594, 2.599, -0.92], [-4.783, 5.836, -0.92], [-1.594, 2.599, -0.92], [4.783, 5.836, -0.92], [-1.594, 7.792, -0.92], [-1.594, 5.836, -0.92], [1.594, 7.792, -0.92], [1.594, 5.836, -0.92], [4.783, 5.196, 0.92], [-1.594, 8.433, 0.92], [1.594, 5.196, 0.92], [1.594, 3.239, 0.92], [-4.783, 5.196, 0.92], [1.594, 8.433, 0.92], [-1.594, 5.196, 0.92], [-1.594, 3.239, 0.92], [3.188, 2.599, 1.841], [-3.188, 5.836, 1.841], [0.0, 2.599, 1.841], [0.0, 0.642, 1.841], [0.0, 7.792, 1.841], [0.0, 5.836, 1.841], [-3.188, 2.599, 1.841], [3.188, 5.836, 1.841], [0.0, 0.002, 3.682], [0.0, 8.433, 3.682], [3.188, 5.196, 3.682], [3.188, 3.239, 3.682], [-3.188, 5.196, 3.682], [-3.188, 3.239, 3.682], [0.0, 5.196, 3.682], [0.0, 3.239, 3.682], [-1.597, 7.795, 4.59], [-1.596, 5.837, 4.596], [1.595, 2.596, 4.599], [-4.782, 5.836, 4.609], [1.597, 7.796, 4.585], [1.595, 5.838, 4.591], [-1.592, 2.598, 4.6], [4.781, 5.837, 4.607], [1.602, 5.189, 6.405], [-1.603, 5.192, 6.415], [4.784, 5.202, 6.441], [-4.781, 5.207, 6.447], [1.602, 8.443, 6.426], [-1.605, 8.439, 6.436], [1.597, 3.236, 6.46], [-1.588, 3.236, 6.463], [0.005, 5.845, 7.304], [0.004, 7.806, 7.306], [3.169, 5.838, 7.353], [-3.17, 5.835, 7.368], [-0.004, 0.64, 7.371], [3.178, 7.795, 7.347], [-3.184, 7.791, 7.37], [0.011, 2.584, 7.376], [0.01, 5.205, 9.089], [0.003, 8.441, 9.142], [3.133, 5.212, 9.173], [-3.144, 5.206, 9.205], [-0.007, 10.399, 9.223], [-3.214, 3.244, 9.217], [3.2, 3.25, 9.245], [0.025, 3.25, 9.265], [-4.763, 5.83, 10.065], [4.746, 5.849, 10.084], [-1.557, 7.76, 10.081], [1.557, 7.773, 10.103], [-1.604, 2.601, 10.106], [-1.537, 5.823, 10.163], [1.549, 5.836, 10.196], [1.632, 2.613, 10.258], [-0.051, 5.305, 11.966], [4.055, 5.27, 12.138], [-4.377, 5.449, 12.198], [-0.12, 8.328, 12.325], [-2.281, 3.01, 12.545], [1.947, 3.14, 12.714], [-0.024, 9.898, 14.277], [-2.258, 4.746, 14.252], [2.005, 7.659, 14.612], [-2.169, 7.622, 14.618], [-0.178, 2.42, 14.671], [0.141, 5.335, 15.048], [3.971, 5.317, 15.131], [-4.351, 6.63, 16.559], [0.19, 6.934, 16.978], [3.788, 6.952, 16.985], [2.015, 4.534, 17.309], [-0.275, 9.82, 17.346], [-2.074, 4.626, 17.282], [-0.1, 2.347, 17.739], [-2.25, 7.524, 17.721], [1.946, 8.686, 19.107], [0.335, 3.878, 19.717], [3.879, 3.882, 19.664], [-4.336, 6.628, 19.82], [-0.207, 6.772, 19.986], [4.276, 6.744, 19.945], [-0.025, 9.732, 20.504], [-2.246, 4.4, 20.261], [2.096, 5.711, 21.808]]}, "structure_relaxed_in_r2scan": {"lattice_angstrom": [[6.377, 5.194, 0.0], [-6.377, 5.194, 0.0], [-0.069, 2.65, 37.27]], "species": ["Ge", "Y", "Y", "Y", "Ge", "Ge", "Ge", "Ge", "Ge", "Ge", "Y", "Y", "Y", "N", "Ga", "N", "Ga", "N", "Ga", "N", "Ga", "N", "Ga", "N", "N", "Ga", "Ga", "N", "Ga", "Ga", "N", "Ga", "Ga", "N", "N", "Ga", "N", "N", "N", "N", "N", "Ga", "Ga", "Ga", "Ga", "Ga", "N", "Ga", "N", "Ga", "N", "Ga", "N", "Ga", "N", "Ga", "N", "Ga", "N", "Ga", "N", "Ga", "N", "Ga", "N", "Ga", "N", "Ga", "N", "Ga", "N", "Ga", "N", "Ga", "N", "Ga", "N", "Ga", "N", "Ga", "N", "Ga", "N", "Ga", "N", "Ga", "N", "Ga", "N", "Ga", "N", "Ga", "N", "Ga", "N", "Ga", "N", "Ga", "N", "Ga", "N", "Ga", "N", "Ga", "N", "Ga", "N", "Ga", "N", "Ga", "Ga", "Ga", "Ga", "N", "N", "N", "N", "N", "Ga", "N", "N", "N", "Ga", "Ga", "Ga", "Ga", "N", "Ga", "Ga", "Ga", "N", "N", "N", "N", "N", "Ga", "Ga", "Ga", "N", "N", "Ga", "Y", "Y", "Y", "Ge", "Ge", "Ge", "Ge", "Ge", "Y", "Y", "Y", "Ge", "Ge", "Ge", "Ge", "Ge", "Y", "Y", "Y", "Ge", "Ge", "Ge", "Ge", "Ge", "Y", "Y", "Y", "Ge", "Ge", "Ge"], "cartesian_positions_angstrom": [[-2.231, 3.38, -15.192], [2.182, 6.134, -14.779], [-0.044, 1.058, -14.672], [-2.143, 6.207, -14.645], [1.669, 9.062, -14.418], [4.508, 3.9, -14.316], [0.117, 3.927, -14.135], [-4.234, 5.569, -12.621], [4.173, 5.617, -12.586], [-0.024, 5.614, -12.315], [2.255, 3.221, -12.256], [-2.254, 3.256, -12.242], [-0.006, 8.498, -11.961], [1.532, 8.397, -10.148], [-4.727, 5.175, -10.164], [-1.538, 8.408, -10.149], [4.72, 5.182, -10.148], [1.634, 3.255, -10.098], [1.518, 5.201, -10.078], [-1.638, 3.252, -10.088], [-1.524, 5.195, -10.057], [-0.001, 0.644, -9.277], [0.001, 2.6, -9.262], [-3.154, 5.846, -9.215], [3.144, 5.844, -9.209], [-3.139, 7.802, -9.205], [3.131, 7.798, -9.2], [-0.001, 5.845, -9.085], [-0.002, 7.786, -9.098], [-0.001, 10.404, -7.391], [-0.0, 3.214, -7.375], [-3.183, 5.189, -7.356], [3.178, 5.188, -7.354], [3.2, 3.235, -7.357], [-3.203, 3.236, -7.355], [-0.001, 5.16, -7.285], [-0.002, 8.452, -7.306], [-4.784, 5.833, -6.461], [4.781, 5.833, -6.461], [-1.603, 5.832, -6.42], [1.6, 5.833, -6.418], [-1.596, 2.593, -6.453], [1.595, 2.593, -6.452], [-1.6, 7.792, -6.415], [1.597, 7.792, -6.414], [1.598, 5.188, -4.584], [1.594, 3.233, -4.608], [-1.598, 5.188, -4.585], [-1.594, 3.233, -4.608], [4.784, 5.199, -4.604], [-1.596, 8.438, -4.591], [-4.784, 5.199, -4.604], [1.595, 8.438, -4.59], [0.0, 2.599, -3.682], [0.0, 0.642, -3.682], [-3.188, 2.599, -3.682], [3.188, 5.836, -3.682], [3.188, 2.599, -3.682], [-3.188, 5.836, -3.682], [0.0, 7.792, -3.682], [0.0, 5.836, -3.682], [3.188, 5.196, -1.841], [3.188, 3.239, -1.841], [0.0, 5.196, -1.841], [0.0, 3.239, -1.841], [0.0, 0.002, -1.841], [0.0, 8.433, -1.841], [-3.188, 5.196, -1.841], [-3.188, 3.239, -1.841], [1.594, 2.599, -0.92], [-4.783, 5.836, -0.92], [-1.594, 2.599, -0.92], [4.783, 5.836, -0.92], [-1.594, 7.792, -0.92], [-1.594, 5.836, -0.92], [1.594, 7.792, -0.92], [1.594, 5.836, -0.92], [4.783, 5.196, 0.92], [-1.594, 8.433, 0.92], [1.594, 5.196, 0.92], [1.594, 3.239, 0.92], [-4.783, 5.196, 0.92], [1.594, 8.433, 0.92], [-1.594, 5.196, 0.92], [-1.594, 3.239, 0.92], [3.188, 2.599, 1.841], [-3.188, 5.836, 1.841], [0.0, 2.599, 1.841], [0.0, 0.642, 1.841], [0.0, 7.792, 1.841], [0.0, 5.836, 1.841], [-3.188, 2.599, 1.841], [3.188, 5.836, 1.841], [0.0, 0.002, 3.682], [0.0, 8.433, 3.682], [3.188, 5.196, 3.682], [3.188, 3.239, 3.682], [-3.188, 5.196, 3.682], [-3.188, 3.239, 3.682], [0.0, 5.196, 3.682], [0.0, 3.239, 3.682], [-1.598, 7.794, 4.594], [-1.595, 5.837, 4.592], [1.594, 2.596, 4.607], [-4.781, 5.838, 4.603], [1.597, 7.796, 4.588], [1.595, 5.839, 4.585], [-1.592, 2.599, 4.607], [4.782, 5.838, 4.602], [1.603, 5.189, 6.406], [-1.601, 5.194, 6.421], [4.785, 5.204, 6.442], [-4.779, 5.208, 6.448], [1.605, 8.446, 6.419], [-1.606, 8.441, 6.431], [1.597, 3.236, 6.464], [-1.588, 3.238, 6.463], [0.01, 5.848, 7.298], [0.004, 7.809, 7.307], [3.171, 5.842, 7.342], [-3.172, 5.839, 7.36], [-0.001, 0.646, 7.361], [3.176, 7.798, 7.358], [-3.179, 7.792, 7.383], [0.007, 2.588, 7.394], [0.021, 5.215, 9.097], [0.005, 8.445, 9.123], [3.14, 5.218, 9.171], [-3.146, 5.205, 9.208], [-0.003, 10.399, 9.219], [-3.218, 3.244, 9.213], [3.211, 3.254, 9.246], [0.017, 3.256, 9.268], [-4.761, 5.827, 10.074], [4.752, 5.846, 10.076], [-1.539, 7.766, 10.104], [1.543, 7.781, 10.117], [-1.618, 2.598, 10.133], [-1.533, 5.824, 10.138], [1.561, 5.84, 10.201], [1.632, 2.609, 10.257], [-0.103, 5.261, 11.964], [3.99, 5.225, 12.103], [-4.385, 5.43, 12.214], [-0.161, 8.257, 12.328], [-2.311, 2.979, 12.541], [1.926, 3.128, 12.711], [-0.037, 9.88, 14.238], [-2.301, 4.721, 14.26], [1.997, 7.62, 14.616], [-2.183, 7.6, 14.631], [-0.197, 2.415, 14.66], [0.121, 5.318, 15.035], [3.972, 5.278, 15.096], [-4.4, 6.569, 16.52], [0.154, 6.907, 16.944], [3.857, 6.91, 16.923], [2.025, 4.479, 17.258], [-0.3, 9.81, 17.331], [-2.049, 4.599, 17.291], [-0.082, 2.33, 17.715], [-2.252, 7.485, 17.696], [1.96, 8.738, 19.136], [0.301, 3.902, 19.664], [3.933, 3.887, 19.619], [-4.337, 6.656, 19.808], [-0.222, 6.804, 19.972], [4.288, 6.764, 19.937], [-0.037, 9.772, 20.514], [-2.228, 4.424, 20.281], [2.09, 5.768, 21.804]]}}, {"contact_face": "(11-21)", "contact_strains_percent": [6.8, -4.0], "area_angstrom2": 66.2, "formula": "Ga64Ge22N64Y15", "electron_barrier_eV": 0.94, "hole_barrier_eV": 2.22, "interface_energy_J_per_m2": 0.46, "k_mesh": [4, 4, 1], "largest_force_eV_per_angstrom": 0.073, "relaxation_settled": true, "thickest_mixed_layer_angstrom": 0.0, "contact_atoms": 37, "contact_atoms_over_3.6_angstrom_from_the_semiconductors": 24, "structure_from_the_learned_potential": {"lattice_angstrom": [[6.377, 5.194, 0.0], [-6.377, 5.194, 0.0], [5.337, -0.2, 34.953]], "species": ["Ge", "Y", "Y", "Y", "Ge", "Ge", "Ge", "Ge", "Ge", "Ge", "Y", "Y", "Y", "N", "Ga", "Ga", "N", "Ga", "Ga", "N", "N", "N", "N", "N", "Ga", "Ga", "Ga", "N", "Ga", "Ga", "Ga", "Ga", "N", "N", "N", "Ga", "N", "N", "N", "N", "N", "Ga", "Ga", "Ga", "Ga", "Ga", "N", "Ga", "N", "Ga", "N", "Ga", "N", "Ga", "N", "Ga", "N", "Ga", "N", "Ga", "N", "Ga", "N", "Ga", "N", "Ga", "N", "Ga", "N", "Ga", "N", "Ga", "N", "Ga", "N", "Ga", "N", "Ga", "N", "Ga", "N", "Ga", "N", "Ga", "N", "Ga", "N", "Ga", "N", "Ga", "N", "Ga", "N", "Ga", "N", "Ga", "N", "Ga", "N", "Ga", "N", "Ga", "N", "Ga", "N", "Ga", "N", "Ga", "N", "Ga", "Ga", "Ga", "Ga", "N", "N", "N", "N", "N", "Ga", "N", "N", "Ga", "Ga", "N", "Ga", "Ga", "N", "N", "Ga", "N", "Ga", "Ga", "N", "Ga", "Ga", "N", "N", "N", "N", "Ga", "Ga", "Y", "Y", "Y", "Ge", "Ge", "Ge", "Ge", "Ge", "Y", "Y", "Y", "Ge", "Ge", "Ge", "Ge", "Ge", "Ge", "Ge", "Y", "Y", "Y", "Ge", "Ge", "Ge"], "cartesian_positions_angstrom": [[-1.011, 7.757, -15.173], [-5.423, 5.009, -14.746], [3.156, 4.91, -14.684], [-1.142, 4.95, -14.631], [1.434, 7.296, -14.414], [-1.388, 2.085, -14.323], [-3.373, 7.239, -14.155], [0.962, 5.614, -12.61], [5.294, 5.548, -12.614], [-3.265, 5.595, -12.346], [-1.059, 7.876, -12.204], [0.873, 2.712, -12.184], [3.139, 7.84, -11.948], [-1.64, 3.203, -10.193], [1.572, 5.181, -10.154], [4.803, 5.178, -10.136], [1.645, 8.4, -10.161], [-4.74, 5.148, -10.108], [-1.636, 5.142, -10.097], [1.561, 3.228, -10.104], [-1.57, 8.422, -10.091], [3.185, 5.836, -9.256], [0.026, 0.635, -9.233], [-0.027, 5.826, -9.231], [-3.196, 7.785, -9.236], [0.044, 7.789, -9.195], [-0.044, 2.598, -9.186], [-3.187, 5.828, -9.146], [3.191, 7.792, -9.079], [3.186, 5.167, -7.362], [0.011, 10.376, -7.354], [-0.01, 5.185, -7.353], [3.186, 3.224, -7.381], [0.016, 8.421, -7.365], [-0.018, 3.229, -7.362], [-3.187, 5.202, -7.306], [-3.186, 3.241, -7.3], [4.782, 5.824, -6.462], [1.594, 5.826, -6.46], [-4.792, 5.836, -6.432], [-1.585, 5.837, -6.43], [-1.595, 7.794, -6.446], [1.595, 2.599, -6.443], [1.585, 7.781, -6.41], [-1.585, 2.585, -6.406], [1.594, 5.191, -4.595], [1.593, 3.238, -4.61], [-1.592, 5.196, -4.584], [-1.593, 3.239, -4.593], [4.783, 5.19, -4.596], [-1.594, 8.431, -4.611], [-4.785, 5.196, -4.585], [1.592, 8.433, -4.595], [0.0, 2.599, -3.682], [0.0, 0.642, -3.682], [-3.188, 2.599, -3.682], [3.188, 5.836, -3.682], [3.188, 2.599, -3.682], [-3.188, 5.836, -3.682], [0.0, 7.792, -3.682], [0.0, 5.836, -3.682], [3.188, 5.196, -1.841], [3.188, 3.239, -1.841], [0.0, 5.196, -1.841], [0.0, 3.239, -1.841], [0.0, 0.002, -1.841], [0.0, 8.433, -1.841], [-3.188, 5.196, -1.841], [-3.188, 3.239, -1.841], [1.594, 2.599, -0.92], [-4.783, 5.836, -0.92], [-1.594, 2.599, -0.92], [4.783, 5.836, -0.92], [-1.594, 7.792, -0.92], [-1.594, 5.836, -0.92], [1.594, 7.792, -0.92], [1.594, 5.836, -0.92], [4.783, 5.196, 0.92], [-1.594, 8.433, 0.92], [1.594, 5.196, 0.92], [1.594, 3.239, 0.92], [-4.783, 5.196, 0.92], [1.594, 8.433, 0.92], [-1.594, 5.196, 0.92], [-1.594, 3.239, 0.92], [3.188, 2.599, 1.841], [-3.188, 5.836, 1.841], [0.0, 2.599, 1.841], [0.0, 0.642, 1.841], [0.0, 7.792, 1.841], [0.0, 5.836, 1.841], [-3.188, 2.599, 1.841], [3.188, 5.836, 1.841], [0.0, 0.002, 3.682], [0.0, 8.433, 3.682], [3.188, 5.196, 3.682], [3.188, 3.239, 3.682], [-3.188, 5.196, 3.682], [-3.188, 3.239, 3.682], [0.0, 5.196, 3.682], [0.0, 3.239, 3.682], [-1.591, 7.797, 4.594], [-1.595, 5.841, 4.595], [1.596, 2.594, 4.585], [-4.784, 5.833, 4.612], [1.592, 7.797, 4.594], [1.594, 5.841, 4.594], [-1.594, 2.594, 4.585], [4.784, 5.833, 4.611], [-1.594, 5.196, 6.416], [1.595, 5.196, 6.416], [-4.788, 5.198, 6.451], [4.789, 5.198, 6.451], [1.594, 3.239, 6.43], [-1.592, 3.238, 6.43], [1.588, 8.436, 6.448], [-1.587, 8.436, 6.448], [0.0, 5.85, 7.335], [0.002, 2.573, 7.319], [-3.175, 5.838, 7.353], [3.174, 5.838, 7.352], [-3.187, 7.791, 7.327], [3.189, 7.791, 7.326], [0.0, 0.624, 7.401], [0.001, 7.81, 7.372], [0.001, 5.183, 9.128], [0.002, 3.229, 9.158], [3.178, 3.254, 9.175], [-3.14, 5.209, 9.184], [-3.178, 3.255, 9.173], [3.142, 5.208, 9.182], [0.001, 10.415, 9.287], [0.0, 8.459, 9.271], [-1.579, 2.588, 10.06], [1.581, 2.591, 10.068], [1.548, 5.856, 10.163], [4.727, 5.829, 10.132], [-4.727, 5.829, 10.135], [-1.545, 5.856, 10.165], [1.634, 7.795, 10.088], [-1.632, 7.796, 10.089], [-0.0, 5.831, 12.045], [-3.865, 5.785, 12.235], [3.856, 5.787, 12.23], [-1.687, 3.397, 12.39], [1.689, 3.399, 12.406], [-2.064, 8.187, 12.717], [2.06, 8.179, 12.715], [0.0, 1.877, 13.878], [-0.004, 9.226, 14.774], [-2.31, 3.787, 15.085], [2.32, 3.78, 15.123], [4.158, 6.11, 15.36], [-4.168, 6.09, 15.365], [1.49, 6.623, 14.693], [-1.499, 6.624, 14.665], [0.078, 4.842, 16.874], [4.461, 4.571, 17.278], [-4.622, 4.578, 17.297], [-0.028, 1.767, 17.41], [-2.195, 6.867, 17.592], [2.18, 6.832, 17.652], [-2.124, 4.005, 18.018], [2.057, 3.827, 18.248], [-0.092, 7.826, 19.538]]}, "structure_relaxed_in_r2scan": {"lattice_angstrom": [[6.377, 5.194, 0.0], [-6.377, 5.194, 0.0], [5.315, -0.151, 34.896]], "species": ["Ge", "Y", "Y", "Y", "Ge", "Ge", "Ge", "Ge", "Ge", "Ge", "Y", "Y", "Y", "N", "Ga", "Ga", "N", "Ga", "Ga", "N", "N", "N", "N", "N", "Ga", "Ga", "Ga", "N", "Ga", "Ga", "Ga", "Ga", "N", "N", "N", "Ga", "N", "N", "N", "N", "N", "Ga", "Ga", "Ga", "Ga", "Ga", "N", "Ga", "N", "Ga", "N", "Ga", "N", "Ga", "N", "Ga", "N", "Ga", "N", "Ga", "N", "Ga", "N", "Ga", "N", "Ga", "N", "Ga", "N", "Ga", "N", "Ga", "N", "Ga", "N", "Ga", "N", "Ga", "N", "Ga", "N", "Ga", "N", "Ga", "N", "Ga", "N", "Ga", "N", "Ga", "N", "Ga", "N", "Ga", "N", "Ga", "N", "Ga", "N", "Ga", "N", "Ga", "N", "Ga", "N", "Ga", "N", "Ga", "N", "Ga", "Ga", "Ga", "Ga", "N", "N", "N", "N", "N", "Ga", "N", "N", "Ga", "Ga", "N", "Ga", "Ga", "N", "N", "Ga", "N", "Ga", "Ga", "N", "Ga", "Ga", "N", "N", "N", "N", "Ga", "Ga", "Y", "Y", "Y", "Ge", "Ge", "Ge", "Ge", "Ge", "Y", "Y", "Y", "Ge", "Ge", "Ge", "Ge", "Ge", "Ge", "Ge", "Y", "Y", "Y", "Ge", "Ge", "Ge"], "cartesian_positions_angstrom": [[-0.958, 7.71, -15.176], [-5.421, 4.992, -14.713], [3.151, 4.873, -14.666], [-1.095, 4.915, -14.616], [1.556, 7.305, -14.425], [-1.44, 2.046, -14.316], [-3.364, 7.227, -14.107], [0.968, 5.615, -12.606], [5.334, 5.528, -12.601], [-3.232, 5.528, -12.316], [-1.035, 7.851, -12.192], [0.865, 2.703, -12.173], [3.126, 7.795, -11.926], [-1.636, 3.22, -10.162], [1.557, 5.197, -10.187], [4.81, 5.19, -10.173], [1.642, 8.419, -10.13], [-4.72, 5.169, -10.133], [-1.661, 5.162, -10.119], [1.563, 3.241, -10.09], [-1.574, 8.434, -10.08], [3.185, 5.854, -9.269], [0.032, 0.645, -9.232], [-0.037, 5.838, -9.229], [-3.196, 7.797, -9.234], [0.038, 7.802, -9.196], [-0.04, 2.609, -9.188], [-3.19, 5.846, -9.115], [3.194, 7.817, -9.081], [3.186, 5.182, -7.395], [0.014, 10.388, -7.377], [-0.016, 5.197, -7.374], [3.186, 3.241, -7.364], [0.013, 8.434, -7.349], [-0.016, 3.242, -7.347], [-3.19, 5.215, -7.307], [-3.186, 3.253, -7.283], [4.781, 5.831, -6.464], [1.594, 5.832, -6.463], [-4.796, 5.845, -6.421], [-1.584, 5.846, -6.42], [-1.596, 7.802, -6.449], [1.594, 2.607, -6.447], [1.583, 7.787, -6.416], [-1.584, 2.592, -6.412], [1.594, 5.194, -4.61], [1.593, 3.241, -4.6], [-1.591, 5.198, -4.592], [-1.592, 3.24, -4.584], [4.782, 5.193, -4.61], [-1.594, 8.434, -4.601], [-4.787, 5.197, -4.592], [1.593, 8.434, -4.586], [0.0, 2.599, -3.682], [0.0, 0.642, -3.682], [-3.188, 2.599, -3.682], [3.188, 5.836, -3.682], [3.188, 2.599, -3.682], [-3.188, 5.836, -3.682], [0.0, 7.792, -3.682], [0.0, 5.836, -3.682], [3.188, 5.196, -1.841], [3.188, 3.239, -1.841], [0.0, 5.196, -1.841], [0.0, 3.239, -1.841], [0.0, 0.002, -1.841], [0.0, 8.433, -1.841], [-3.188, 5.196, -1.841], [-3.188, 3.239, -1.841], [1.594, 2.599, -0.92], [-4.783, 5.836, -0.92], [-1.594, 2.599, -0.92], [4.783, 5.836, -0.92], [-1.594, 7.792, -0.92], [-1.594, 5.836, -0.92], [1.594, 7.792, -0.92], [1.594, 5.836, -0.92], [4.783, 5.196, 0.92], [-1.594, 8.433, 0.92], [1.594, 5.196, 0.92], [1.594, 3.239, 0.92], [-4.783, 5.196, 0.92], [1.594, 8.433, 0.92], [-1.594, 5.196, 0.92], [-1.594, 3.239, 0.92], [3.188, 2.599, 1.841], [-3.188, 5.836, 1.841], [0.0, 2.599, 1.841], [0.0, 0.642, 1.841], [0.0, 7.792, 1.841], [0.0, 5.836, 1.841], [-3.188, 2.599, 1.841], [3.188, 5.836, 1.841], [0.0, 0.002, 3.682], [0.0, 8.433, 3.682], [3.188, 5.196, 3.682], [3.188, 3.239, 3.682], [-3.188, 5.196, 3.682], [-3.188, 3.239, 3.682], [0.0, 5.196, 3.682], [0.0, 3.239, 3.682], [-1.591, 7.796, 4.602], [-1.595, 5.84, 4.588], [1.595, 2.593, 4.594], [-4.783, 5.832, 4.605], [1.591, 7.795, 4.601], [1.595, 5.839, 4.589], [-1.595, 2.592, 4.594], [4.783, 5.832, 4.605], [-1.599, 5.194, 6.42], [1.597, 5.194, 6.422], [-4.788, 5.195, 6.457], [4.787, 5.195, 6.458], [1.594, 3.237, 6.428], [-1.595, 3.237, 6.427], [1.585, 8.435, 6.44], [-1.587, 8.435, 6.442], [-0.002, 5.852, 7.316], [-0.001, 2.569, 7.33], [-3.177, 5.838, 7.347], [3.177, 5.837, 7.347], [-3.185, 7.79, 7.342], [3.183, 7.789, 7.339], [0.0, 0.625, 7.389], [-0.0, 7.811, 7.383], [-0.003, 5.183, 9.116], [-0.002, 3.229, 9.154], [3.187, 3.251, 9.17], [-3.148, 5.204, 9.195], [-3.193, 3.251, 9.163], [3.146, 5.204, 9.197], [0.001, 10.411, 9.294], [0.0, 8.458, 9.252], [-1.592, 2.599, 10.072], [1.584, 2.6, 10.08], [1.539, 5.838, 10.134], [4.735, 5.838, 10.126], [-4.733, 5.839, 10.129], [-1.544, 5.846, 10.143], [1.624, 7.79, 10.129], [-1.623, 7.796, 10.123], [0.013, 5.769, 12.012], [-3.888, 5.791, 12.254], [3.941, 5.812, 12.268], [-1.793, 3.413, 12.378], [1.781, 3.394, 12.407], [-1.978, 8.219, 12.678], [1.986, 8.188, 12.68], [0.056, 1.862, 13.914], [0.025, 9.236, 14.795], [-2.29, 3.815, 15.078], [2.376, 3.771, 15.115], [4.183, 6.125, 15.36], [-4.175, 6.078, 15.364], [1.44, 6.623, 14.68], [-1.444, 6.641, 14.62], [0.092, 4.834, 16.848], [4.524, 4.582, 17.262], [-4.734, 4.556, 17.293], [-0.018, 1.798, 17.389], [-2.235, 6.864, 17.569], [2.216, 6.83, 17.624], [-2.185, 4.026, 17.99], [2.067, 3.865, 18.187], [-0.103, 7.828, 19.488]]}}], "notes_on_the_results": {"notes": ["the search could add or remove atoms at the chemical potentials given, as if from a reservoir, and the interface energy includes what that gained; had the two crystals been their only source, with pure elements left over, the same cells would give 0.72 J/m², or less if those elements reacted in turn"]}, "run_times": ["structure search with the learned potential PET-MAD, 2 runs (165 to 171 atoms): 569 to 604 s each on 16 vCPUs (Intel Xeon).", "r²SCAN relaxation in our DFT code, 2 runs (165 to 171 atoms): 197 to 252 s each on 16 vCPUs (AMD EPYC, Intel Xeon).", "r²SCAN single point in our DFT code (171 atoms): 1,223 s on 16 vCPUs (AMD EPYC).", "r²SCAN single point in our DFT code (165 atoms): 321 s on 16 vCPUs (AMD EPYC)."]}